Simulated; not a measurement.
{"formula": "Dy2O3", "space_group": "Ia-3", "property": "vacancy", "of": {"defect": "O vacancy", "charge": 0}, "method": {"name": "r²SCAN supercell, relaxed in a fixed cell", "program": "our DFT code", "known_error": "In 25 pure metals the vacancy's energy was 0.3 eV from the measured one on average and up to 1.1 eV off, and O's in twelve oxides 0.8 eV and up to 1.9; no alloy or metallic compound was checked, and of magnetic compounds only two oxides, whose O vacancies were 0.3 and 0.9 eV too high."}, "notes": ["It is in a supercell of 80 atoms that repeats every 10.6 Å.", "The 4f electrons of Dy are held in the core, so a vacancy's electrons or holes can't change their number here. If they do in the real crystal, the vacancy takes less energy.", "In the compound the chemical potential of O is at most its element's, and wherever it is lower, the vacancy costs less by as much.", "Only the neutral defect was calculated, though in a crystal with a gap a charged one may cost less.", "The remaining notes are on the crystal's structure and ground state.", "Dy is calculated as trivalent, with its 4f electrons held in the core, so their moment and levels are left out. Its PAW file is pslibrary's, regenerated with an added f projector that was set by agreement with VASP.", "The gap in r²SCAN is usually too narrow, but the 4f levels that are left out, above all Pr's and Tb's, can really lie inside a wide gap, and make the real one narrower still."], "caution": "The crystal's structure or ground state is in some doubt; see the notes after the results.", "values": {"formation_energy_with_its_atom_put_in_its_element_eV": 7.09, "the_same_with_no_atom_moved_eV": 7.2, "element_as": "O₂ molecules", "change_of_net_moment_without_4f_moments_muB": 0.0}, "structure": {"cell": {"a": 10.598}, "sites": [["Dy", "8a", 0, 0, 0], ["Dy", "24d", 0.2825, 0, 0.25], ["O", "48e", 0.0986, 0.141, 0.6295]], "relaxed_in": "r²SCAN", "starting_structure": "a calculated one from the Materials Project"}, "ground_state": {"method": "r²SCAN", "program": "our DFT code", "energy_above_hull_meV_per_atom": 0, "magnetic_order_without_4f_moments": "none"}, "notes_on_the_results": {"notes": ["Relaxing moves the nearest atoms: 4 Dy by 0.05 Å outwards on average.", "The crystal's gap in r²SCAN is 4.50 eV, and the vacancy leaves 2.0 electrons in it, about 3.3 eV above the valence band.", "A learned potential (PET-OMat) gave DFT its first guess, and found no other low minimum by pushing the atoms around this vacancy.", "The remaining notes are on the crystal's structure and ground state.", "Only estimates put some other structures of this formula higher, so one may still be lower. They rest partly on a stored DFT result in VASP's r²SCAN+rVV10, shifted by a fit to the scale of our DFT code's r²SCAN, and partly on a structure that a learned potential relaxed, and DFT didn't."]}, "run_times": {"this_property": ["The learned potential PET-OMat, relaxations of a supercell with a vacancy (79 atoms, 1 defect position): 37 s on 16 vCPUs (AMD EPYC).", "Our DFT code, r²SCAN relaxation in a fixed cell, 2 runs (4 k-points): 19 s (80 atoms, 4 steps) and 23 s (79 atoms, 6 steps) on 16 vCPUs (AMD EPYC).", "Our DFT code, r²SCAN single point, 4 runs (79 atoms): from 13 s (4 k-points) to 73 s (3×3×3 k-mesh) on 16 vCPUs (AMD EPYC), summing to 2.9 min.", "Our DFT code, r²SCAN single point, 2 runs (40 atoms): 9 s (2×2×2 k-mesh) and 15 s (54 k-points) on 4 vCPUs (AMD EPYC).", "Together these used 68 vCPU-minutes.", "Its runs, timed or not, include those on the perfect crystal, but not any shared ones behind its element's energy."]}}